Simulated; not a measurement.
{"formula": "C17H17FO2", "space_group": "P-1", "property": "orbital make-up of the electronic states", "method": {"name": "r²SCAN+rVV10, with Löwdin's projections of the states", "program": "our DFT code", "known_error": "In our tests on 61 crystals, our DFT code and VASP agreed within 0.05 eV on a centre and 1 point on a share nine times in ten, but another choice of orbitals often changes a share by 10 to 60% of itself, and typically moves a centre by 0.1 eV, or by 0.3 for an early metal's d and 0.7 for a metal's p."}, "notes": ["Our DFT code projects the states on free atoms' orbitals, made orthogonal by Löwdin's method, and our own script averages over energy, so counts and shares are approximate.", "A shell's centre is the mean energy of the middle 80% of its filled states, over all its element's atoms, and its marks are the means around their 10% and 90% points. Its count includes its share of the bonds, so a formally empty shell has one too.", "What a shell has below the lowest energy that is counted, as in the 2s bands of N, O and F, is left out, so its count can be short.", "Energies are from the valence-band top, and states are counted down to −12 eV. A shell may have gaps between its marks, so its centre is a mean and needn't be a level. Weight in a distant band can pull a mark far out, and the centre too.", "The shares of the highest filled and the lowest empty state are means over any states that are degenerate with them. Those within 0.3 eV can differ, since a flatter band nearby can outweigh that state.", "The rest of the states lies in shells that aren't named, such as most elements' outer s, or in no orbital, as between the atoms.", "The remaining notes are on the crystal's structure and ground state.", "In a crystal of molecules, the gap in r²SCAN+rVV10 was typically 35 to 45% narrower than by G₀W₀ in our tests."], "structure": {"cell": {"a": 8.239, "b": 8.444, "c": 10.626, "alpha": 71.43, "beta": 80.55, "gamma": 66.27}, "sites": [["C", "2i", 0.0075, 0.3039, 0.166], ["C", "2i", 0.0308, 0.6093, 0.1884], ["C", "2i", 0.0736, 0.7557, 0.2], ["C", "2i", 0.1321, 0.3778, 0.8439], ["C", "2i", 0.1377, 0.5339, 0.854], ["C", "2i", 0.1243, 0.8456, 0.4315], ["C", "2i", 0.1691, 0.2959, 0.1966], ["C", "2i", 0.181, 0.4503, 0.209], ["C", "2i", 0.2255, 0.5112, 0.4939], ["C", "2i", 0.2538, 0.6737, 0.3998], ["C", "2i", 0.2617, 0.6752, 0.2507], ["C", "2i", 0.3239, 0.3493, 0.4774], ["C", "2i", 0.3406, 0.4794, 0.2353], ["C", "2i", 0.3637, 0.8286, 0.0174], ["C", "2i", 0.366, 0.79, 0.1648], ["C", "2i", 0.4484, 0.3422, 0.3574], ["C", "2i", 0.4476, 0.8472, 0.6561], ["H", "2i", -0.0064, 0.1856, 0.1566], ["H", "2i", -0.0133, 0.8653, 0.4232], ["H", "2i", 0.1268, 0.5301, 0.5746], ["H", "2i", 0.1472, 0.9648, 0.3674], ["H", "2i", 0.1401, 0.8355, 0.5342], ["H", "2i", 0.248, 0.2536, 0.8583], ["H", "2i", 0.242, 0.9445, 0.9824], ["H", "2i", 0.2823, 0.1699, 0.2085], ["H", "2i", 0.3128, 0.2266, 0.5448], ["H", "2i", 0.3583, 0.718, -0.0115], ["H", "2i", 0.3884, 0.6624, 0.4119], ["H", "2i", 0.3623, 0.926, 0.5716], ["H", "2i", 0.3623, 0.8472, 0.7464], ["H", "2i", 0.4309, 0.474, 0.1477], ["H", "2i", 0.4766, 0.8633, 0.9683], ["H", "2i", 0.467, 0.0818, 0.3444], ["H", "2i", 0.4539, 0.603, 0.6349], ["O", "2i", 0.0216, 0.085, 0.8266], ["O", "2i", 0.4418, 0.8518, 0.2139], ["F", "2i", 0.2917, 0.5298, 0.8869]], "relaxed_in": "r²SCAN+rVV10", "starting_structure": "a measured one from the Crystallography Open Database"}, "values": {"filled_shells": {"C 2p": {"electrons_per_atom": 2.8, "centre_eV": -4.67, "lower_mark_eV": -8.7, "upper_mark_eV": -1.2}, "H 1s": {"electrons_per_atom": 0.7, "centre_eV": -5.02, "lower_mark_eV": -9.3, "upper_mark_eV": -2.4}, "O 2p": {"electrons_per_atom": 4.6, "centre_eV": -3.59, "lower_mark_eV": -6.9, "upper_mark_eV": -0.5}, "F 2p": {"electrons_per_atom": 5.2, "centre_eV": -6.1, "lower_mark_eV": -9.3, "upper_mark_eV": -3.3}}, "shares_within_0.3_eV_of_the_valence_band_top_percent": {"C 2p": 79, "O 2p": 11, "H 1s": 7, "the rest": 2}, "shares_within_0.3_eV_of_the_conduction_band_bottom_percent": {"C 2p": 76, "O 2p": 18, "H 1s": 1, "the rest": 5}, "shares_of_the_highest_filled_state_percent": {"C 2p": 85, "H 1s": 8, "O 2p": 4, "the rest": 2}, "shares_of_the_lowest_empty_state_percent": {"C 2p": 75, "O 2p": 18, "H 1s": 2, "the rest": 5}}, "ground_state": {"method": "r²SCAN+rVV10", "program": "our DFT code", "energy_above_hull_meV_per_atom": 188, "magnetic_order": "none"}, "notes_on_the_results": {"notes": ["The remaining notes are on the crystal's structure and ground state.", "Its volume ends 7% smaller than in the measured structure from which it began. The calculation leaves out thermal and zero-point expansion."]}, "run_times": {"this_property": ["Our DFT code, r²SCAN+rVV10 single point with density of states (74 atoms, 48 k-points, 384-point k-mesh for the density of states): 2.3 min on 16 vCPUs (AMD EPYC)."]}}